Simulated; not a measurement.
{"formula": "NiRh6Pt", "space_group": "P4/mmm", "property": "electric field gradients and quadrupole couplings", "method": {"name": "r²SCAN", "program": "our DFT code", "known_error": "These runs use our DFT code's usual PAW data, as the ground state did."}, "notes": ["The gradients are for atoms at rest. Vzz is the tensor's principal value of largest size. A coupling is the size of eQVzz/h, for the isotope's tabulated quadrupole moment Q (Stone, IAEA, INDC(NDS)-0833, 2021). A site's number counts its element's sites in the structure's order.", "Spin–orbit coupling is left out, which can move the gradients at and beside Pt. In our tests it moved some heavy elements' by next to nothing, and Bi's in Bi₂Se₃ by over half.", "We haven't compared a gradient at Pt with measurement, so the known error doesn't cover it.", "The gradients are those of the magnetic state, whose order, uneven filling of the orbitals or slight distortion can give a site a gradient or an asymmetry that the structure's symmetry forbids. Where it makes a site's atoms differ, the largest is given. An NQR line leaves out the hyperfine field of that order, which would split it.", "The remaining notes are on the crystal's structure and ground state.", "r²SCAN can give a metal moments that are too large, or that the real one lacks, and can choose the wrong order."], "caution": "Some of these results are doubtful; see the notes after them.", "values": {"sites": {"Ni": {"Vzz_1e21_V_per_m2": -1.02, "asymmetry": 0.0, "isotope": "61Ni", "quadrupole_coupling_size_MHz": 3.99, "highest_NQR_line_MHz": 2.0}, "Rh1": {"Vzz_1e21_V_per_m2": -0.27, "asymmetry": 0.0}, "Rh2": {"Vzz_1e21_V_per_m2": 1.06, "asymmetry": 0.0}, "Rh3": {"Vzz_1e21_V_per_m2": 0.79, "asymmetry": 0.11}, "Pt": {"Vzz_1e21_V_per_m2": -1.09, "asymmetry": 0.0, "Vzz_axis": "along c"}}}, "structure": {"cell": {"a": 3.792, "c": 7.6}, "sites": [["Ni", "1a", 0, 0, 0], ["Rh", "1c", 0.5, 0.5, 0], ["Rh", "1d", 0.5, 0.5, 0.5], ["Rh", "4i", 0, 0.5, 0.2424], ["Pt", "1b", 0, 0, 0.5]], "relaxed_in": "r²SCAN", "starting_structure": "a calculated one from the Alexandria database"}, "ground_state": {"method": "r²SCAN", "program": "our DFT code", "energy_above_hull_meV_per_atom": 45, "magnetic_order": "ferromagnetic"}, "notes_on_the_results": {"notes": ["By Löwdin's projections in our DFT code, Pt's d orbitals hold 8.85 electrons, and dxy + dx²−y² − (dxz + dyz)/2 − dz² is −0.01, with z along the axis of Vzz. These counts move charge from anions to cations, so they compare only between sites with like neighbours, and to about 0.03 electron. A positive imbalance makes Vzz more positive, but uneven p orbitals, which aren't counted, often outweigh it.", "The gradient at Pt is what is left of large parts that cancel.", "The gradient at Ni is less sure than the known error says. In our repeats of gradients over 0.3 × 10²¹ V/m² that passed our other checks, our DFT code's and VASP's sizes differed by over a quarter at 17 of 48 sites of Ni, against 4% of the sites of most other elements.", "At Ni, Rh1, Rh2 and Rh3, a coarser mesh of k-points may change the gradient by up to a quarter, or by 0.04 × 10²¹ V/m² where it is small."]}, "run_times": {"this_property": ["Our DFT code, r²SCAN single point with electric field gradients (8 atoms, 3,584 k-points, spin-polarised): 59 s on 16 vCPUs (Intel Xeon).", "Our DFT code, r²SCAN single point with electric field gradients on a coarser k-mesh as a check (8 atoms, 1,690 k-points, spin-polarised): 3.5 min on 4 vCPUs (Intel Xeon).", "Our DFT code, r²SCAN single point (8 atoms, 810 k-points, spin-polarised): 1.7 min on 4 vCPUs (Intel Xeon).", "Together these used 37 vCPU-minutes."]}}